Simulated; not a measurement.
{"formula": "Y2(CN2)3", "space_group": "R-3c", "property": "point defect", "of": {"defect": "interstitial Li"}, "method": {"name": "HSE06 supercell at one k-point, with the atoms held where r²SCAN left them after a search in PBEsol, and corrected for its size", "program": "VASP 6.6.1, with our DFT code for the band gap and the permittivities, and pydefect 0.10.1 for the correction"}, "notes": ["Charges from +1 to −1 were calculated, in a supercell of 66 atoms whose images lie 10.6 Å apart. There, at one mean-value k-point, away from Γ, VASP relaxed seven defect structures with PBEsol, and then, with r²SCAN, the best at each charge that the defect held. A relaxation stops, often at its first step in the second functional, once it is predicted to gain under 4 meV more in the first or 8 meV in the second, and that gain is counted. One that runs out of steps may have up to 50 meV left. The size correction (after Kumagai and Oba) uses a static permittivity of 6.0 to 12.7 by axis.", "Only its likeliest places were calculated, so a lower one may have been missed. Only the nearest neighbours are listed, so longer bonds may be left out.", "The remaining notes are on the crystal's structure and ground state.", "The gap in r²SCAN is typically 20 to 30% too narrow, by our tests."], "caution": "Some of these results are doubtful; see the notes after them.", "values": {"host_band_gap_eV": 5.22, "stable_charges": [1, 0], "further_charges_may_be_stable": true, "transition_levels": [{"charges": "+1/0", "above_valence_band_eV": null, "below_conduction_band_eV": null}]}, "structure": {"cell": {"a": 6.451, "c": 29.738}, "sites": [["Y", "12c", 0, 0, 0.1635], ["C", "18e", 0.2926, 0, 0.25], ["N", "36f", 0.0065, 0.4143, 0.9553]], "relaxed_in": "r²SCAN", "starting_structure": "a calculated one from the Materials Project"}, "ground_state": {"method": "r²SCAN", "program": "our DFT code", "energy_above_hull_meV_per_atom": 7, "magnetic_order": "none"}, "notes_on_the_results": {"notes": ["VASP then ran HSE06 on two of the defect's structures and on the perfect cell, with the atoms held. Those are the states that were stable in r²SCAN or might become so, and the hybrid hasn't tested any other charge. The valence-band top is the perfect cell's highest level, moved by r²SCAN's step from its k-point to the true top, and the gap of 5.2 eV is HSE06's by our DFT code.", "As the Fermi level rises through the gap, the defect's charge goes from +1 to 0. (+1/0) isn't settled: at a charge of 0, the study in r²SCAN, with self-interaction taken out, traps its electron, and the hybrid binds it less than that study does, and by under 0.6 eV if at all, on a structure from that study. It isn't known whether the defect can turn negative.", "Counting from the valence-band top, the study from r²SCAN's energies, in the same gap, has (+1/0) at 3.90 eV. That study's energy at a charge of 0 isn't plain r²SCAN's, whose self-interaction tends to spread a carrier. The trapped electron's energy is taken from its orbital, as calculated in the same structure without that carrier. Not all of that study's levels are settled.", "At a charge of +1, it has 3 N at 2.18 to 2.60 Å.", "With self-interaction taken out, the study in r²SCAN traps an electron 1.32 eV from the conduction-band bottom, at a charge of 0. Methods can differ by half an eV or more on such a carrier, even on one structure.", "These further numbers aren't settled. A state at a charge of 0 isn't counted, since a carrier is bound less than in r²SCAN with its self-interaction taken out. If it is counted, then by HSE06's own states, at +1 and 0, (+1/0) lies 0.56 eV below the conduction-band bottom.", "No starting structure put a second electron into the first one's distortion, so a state with two may lie lower than any here, which would deepen its level or add one.", "HSE06 often makes so wide a gap too narrow, by a few tenths of an eV or, in the widest, by over 2 eV, so levels may lie further from one edge or both than is given, and one just inside the true gap may be missed.", "The remaining notes are on the crystal's structure and ground state.", "The crystal lies 7 meV per atom above another structure of this formula, one built by analogy with a form of Tm₂C₃N₆, in space group C2/m."], "on_the_method": {"known_error": "This sort of defect wasn't checked systematically, but donors' levels deeper than 0.1 eV were 0.3 eV from measured ones on average, and anion vacancies' 0.5 eV."}}, "run_times": {"this_property": ["Our DFT code, r²SCAN single point (22 atoms, 36 k-points): 7 s on 4 vCPUs (AMD EPYC).", "Our DFT code, HSE06 single point with band energies (22 atoms, 25 k-points, bands at 4 k-points): 77 s on 16 vCPUs (AMD EPYC).", "Our DFT code, r²SCAN single point with band energies (22 atoms, 64 k-points, bands at 4 k-points): 10 s on 4 vCPUs (AMD EPYC).", "Our DFT code, r²SCAN DFPT Γ-point phonons, permittivity and Born charges with their ground state (22 atoms, 36 k-points, further k-points of its own for the field's response): 47 s on 16 vCPUs (Intel Xeon).", "pydefect, finite-size charge corrections, 14 runs: 2 to 4 s each on 4 vCPUs, summing to 34 s.", "Its runs, timed or not, include those on the perfect crystal, and the semilocal search for the defect's structures."]}}